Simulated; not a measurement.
{"formula": "Rb3NbBr8", "space_group": "P6_3mc", "property": "Bader charges", "method": {"name": "r²SCAN+rVV10, with Bader's analysis of the density", "program": "our DFT code", "known_error": "In our tests on over 100 crystals, our DFT code's and VASP's mean charges of an element differed by 0.01 e in the median, and by about 0.3 e at most, in perchlorates, where our DFT code's match a calculation with all the electrons."}, "notes": ["Sites are numbered by element in the order of the structure's list, and are given only where an element's atoms differ by 0.05 e or more.", "A Bader charge is not an oxidation state: in a salt it's usually smaller, and in an alloy it also counts how the atoms share the space.", "Our own script averages the atoms' charges, and gives any maximum of the density on a bond between two like atoms of a non-metal or metalloid to those atoms."], "caution": "The crystal's structure or ground state is in some doubt; see the notes after the results.", "values": {"mean_charges_e": {"Rb": 0.86, "Nb": 2.17, "Br": -0.59}, "charges_of_unlike_sites_e": {"Br1": -0.83, "Br2": -0.73, "Br3": -0.55, "Br4": -0.5}, "mean_basin_volumes_Å3": {"Rb": 29.4, "Nb": 12.2, "Br": 38.6}}, "structure": {"cell": {"a": 10.082, "c": 9.329}, "sites": [["Rb", "6c", 0.1517, 0.8483, 0], ["Nb", "2b", "1/3", "2/3", 0.4493], ["Br", "2a", 0, 0, 0.2573], ["Br", "2b", "1/3", "2/3", 0.9502], ["Br", "6c", 0.2152, 0.7848, 0.6107], ["Br", "6c", 0.452, 0.548, 0.2978]], "relaxed_in": "r²SCAN+rVV10", "starting_structure": "a calculated one from the Alexandria database"}, "ground_state": {"method": "r²SCAN+rVV10", "program": "our DFT code", "energy_above_hull_meV_per_atom": 40, "magnetic_order": "none"}, "notes_on_the_results": {"notes": ["The remaining notes are on the crystal's structure and ground state.", "At its size, the gap in r²SCAN+rVV10 is typically 20 to 40% too narrow, by our tests, and can be under half the real one."]}, "run_times": {"this_property": ["Our DFT code, r²SCAN+rVV10 single point with Bader charges (24 atoms, 4×4×4 k-mesh): 27 s on 16 vCPUs (Intel Xeon)."]}}